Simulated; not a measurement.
{"formula": "TiPt3", "space_group": "Pm-3m", "property": "electric field gradients and quadrupole couplings", "method": {"name": "r²SCAN", "program": "dft", "known_error": "In our tests on 74 crystals, 83 quadrupole couplings of various elements lay typically 10% from the measured ones, and within 25% four times in five, though small ones can be far off."}, "notes": ["The gradients are for atoms at rest. Vzz is the tensor's principal value of largest size.", "Spin–orbit coupling is left out, which can move the gradients at and beside Pt. In our tests it moved some heavy elements' by next to nothing, and Bi's in Bi₂Se₃ by over half."], "structure": {"cell": {"a": 3.921}, "sites": [["Ti", "1a", 0, 0, 0], ["Pt", "3c", 0, 0.5, 0.5]], "relaxed_in": "r²SCAN", "starting_structure": "a measured one from the Crystallography Open Database"}, "values": {"sites": {"Ti": {"Vzz_1e21_V_per_m2": 0.0}, "Pt": {"Vzz_1e21_V_per_m2": null}}}, "ground_state": {"method": "r²SCAN", "program": "dft", "energy_above_hull_meV_per_atom": 0, "magnetic_order": "none"}, "notes_on_the_results": {"notes": ["In 10²¹ V/m², Vzz comes out as −8.23 (asymmetry 0.00) at Pt. That isn't given as a value, since it's what is left of large parts that cancel, on which our codes have disagreed."]}, "run_times": {"this_property": ["r²SCAN single point with electric field gradients, 2 runs (4 atoms): 20 s (6,912 k-points) and 21 s (16,000 k-points) on 4 vCPUs."]}}